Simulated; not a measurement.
{"formula": "Mn2FeO4", "space_group": "C2/c", "property": "band gap and magnetic moments under pressure", "method": {"name": "r²SCAN+U (U = 1.7 eV on Mn and 2.5 eV on Fe), from cells of slightly less and more volume with the shape and atoms relaxed, at 0 K", "program": "dft", "known_error": "In our tests of r²SCAN on nine mostly stiff crystals without moments, the gap's dE/d ln V was on average 1.0 eV from the measured one and its dE/dP 7 meV per GPa, though a soft crystal's error per GPa can be many times that, and those tests say nothing of a magnet's slopes."}, "notes": ["The remaining notes are on the crystal's structure and ground state.", "In our tests on oxides, the gap in r²SCAN with a U missed measured ones by 0.5 eV on average, and was about as often too wide as too narrow.", "r²SCAN+U can choose the wrong magnetic order, or give one to a crystal that really has none.", "With a U, an order of the d orbitals can distort a crystal far more than it really does."], "values": {"gap_slope_with_pressure_meV_per_GPa": -8.0, "gap_slope_with_log_volume_eV": 1.31, "least_direct_gap_slope_with_log_volume_eV": 1.39, "log_moment_slope_with_log_volume": 0.19, "hydrostatic_bulk_modulus_GPa": 163}, "structure": {"cell": {"a": 8.391, "b": 8.356, "c": 6.07, "beta": 132.62}, "sites": [["Mn", "4c", 0.25, 0.25, 0], ["Mn", "4e", 0, 0.3821, 0.25], ["Fe", "4a", 0, 0, 0], ["O", "8f", 0.0192, 0.2384, 0.0004], ["O", "8f", 0.2251, 0.0161, 0.9638]], "relaxed_in": "r²SCAN+U (U = 1.7 eV on Mn and 2.5 eV on Fe)", "starting_structure": "a calculated one from the Materials Project"}, "ground_state": {"method": "r²SCAN+U", "program": "dft", "energy_above_hull_meV_per_atom": 8, "band_gap_eV": 1.0, "magnetic_order": "ferrimagnetic", "kind_of_order_is_decided_in_this_method": false}, "notes_on_the_results": {"notes": ["With 2% less and more volume (steps of 0.02 in ln V), and the shape and atoms relaxed, in the same magnetic order, the pressure changes by +3.41 and −3.11 GPa, which is a bulk modulus of 163 GPa. Each 1% of volume changes a by 0.28%, b by 0.29% and c by 0.37%, and the angles too.", "The r²SCAN+U gap changes by −27 meV when squeezed and by +25 meV when stretched, so dE/d ln V is 1.31 eV and dE/dP is −8.0 meV per GPa.", "The least direct gap changes by −29 meV when squeezed and by +27 meV when stretched, so its dE/d ln V is 1.39 eV and its dE/dP is −8.5 meV per GPa.", "The integral of the spin density's size, which is 1.92 μB per atom, changes by −0.39% when squeezed and by +0.39% when stretched, so d ln m/d ln V is 0.19. The net moment doesn't change.", "The remaining notes are on the crystal's structure and ground state.", "Another order lies too close to the ground state for the kind of order to be decided.", "The search for its ground state included starts in which octahedra of Mn had been given a Jahn–Teller distortion, and the lowest state came from those. Other distortions weren't searched for, so the crystal may be unstable against one.", "Its competing phases had fewer starts in their searches, so one with Mn may have a lower state too, which would raise the energy above the hull."]}, "run_times": {"this_property": ["r²SCAN+U relaxation in a fixed cell, 9 runs (14 atoms, 245 k-points, spin-polarised): from 17 s (1 step) to 39 s (4 steps) on 16 vCPUs (Intel Xeon), summing to 4.5 min.", "r²SCAN+U single point with band energies, 3 runs (14 atoms, 245 k-points, bands at 79 k-points, spin-polarised): 61 s to 1.8 min each on 16 vCPUs (Intel Xeon), summing to 3.8 min.", "Together these used 2.2 vCPU-hours."]}}